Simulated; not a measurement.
{"formula": "FeCuZn", "space_group": "I4mm", "property": "magnetic ground state among collinear orders", "method": {"name": "r²SCAN", "program": "dft", "known_error": "On metals of V to Ni other than oxides and halides in our tests, it told rightly whether a magnet has a net moment or is an antiferromagnet in 82 of 96, made strong magnets' net moments 14% too large on average, and gave moments to 13 of 22 that have no magnetic order. Its competing phases and elements may have used any of our builds. Put on one zero, their energies agreed within 0.13 meV per atom in nine of ten, but about one magnetic run in fifty ended in another state."}, "notes": ["The moments are spins alone, and a site's is that within a sphere whose radius is about 0.4 of its atom's shortest bond.", "Moments that are too large can reverse the polarisation's sign, as they do in iron.", "r²SCAN puts the magnetic metals Cr, Fe and Co too low in energy beside many of their compounds, so one that has been made can seem unstable, most of all where that element is among its competing phases.", "In our tests r²SCAN made most magnetic metals' net moments too large, a few by over half. A weak moment can be several times too large, and even a large one may not be real."], "caution": "Some of these results are doubtful; see the notes after them.", "structure": {"cell": {"a": 2.589, "c": 11.003}, "sites": [["Fe", "2a", 0, 0, 0], ["Cu", "2a", 0, 0, 0.3363], ["Zn", "2a", 0, 0, 0.6709]], "relaxed_in": "r²SCAN", "starting_structure": "a calculated one from the Alexandria database"}, "values": {"magnetic_order": "ferromagnetic", "kind_of_order_is_decided_in_this_method": true, "net_moment_μB_per_formula_unit": 2.73, "magnetisation_T": 0.86, "site_moments_μB": {"Fe": 2.9, "Zn": -0.05}, "spin_polarisation_at_fermi_level_percent": -34, "list_of_orders": [{"order": "parallel spins", "energy_meV_per_magnetic_atom": 0}, {"order": "spins opposed in none of the Fe–Fe pairs at 2.59 Å and half at 5.79 Å", "energy_meV_per_magnetic_atom": 2.4}, {"order": "spins opposed in 1/4 of the Fe–Fe pairs at 2.59 Å and half at 5.79 Å", "energy_meV_per_magnetic_atom": 113}, {"order": "spins opposed in half of the Fe–Fe pairs at 2.59 Å and 3/8 at 5.79 Å", "energy_meV_per_magnetic_atom": 189}, {"order": "spins opposed in all of the Fe–Fe pairs at 2.59 Å and 3/4 at 5.79 Å", "energy_meV_per_magnetic_atom": 422}]}, "ground_state": {"method": "r²SCAN", "program": "dft", "energy_above_hull_meV_per_atom": 91}, "notes_on_the_results": {"notes": ["By their coarse meshes of k-points, the list's energies can be several meV off.", "The polarisation is averaged over about 0.1 eV, and is negative since it favours the minority spin.", "This is the lowest state found from nine collinear starts. The list's distances and energies, per Fe, are from rougher runs with fewer k-points, on the structure relaxed from parallel spins. With the two compared states relaxed and with the full k-points, the best other state lies 7.7 meV per Fe higher. The list leaves out further states, from +215 up."]}}